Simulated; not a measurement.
{"formula": "CaCoP2O7", "space_group": "P-1", "property": "phonon spectrum", "method": {"name": "harmonic phonons by finite displacements in r²SCAN+U", "program": "The DFT code for the forces and phonopy 4.13 for the interpolation, with our own scripts for the force constants and sums", "known_error": "In our tests of r²SCAN on magnetic insulators, mostly with a U, the highest optical frequency at Γ, without any longitudinal shift, was typically 1% from the measured one and at worst 35% (17 crystals), and the entropy, which lacks the spins' part, up to 22% too low (4)."}, "notes": ["The force constants are from frozen waves at 8 distinct wavevectors, on a superlattice that is at least 12 Å across.", "The LO–TO splitting is from Born charges and ε∞ found by perturbation theory with PBEsol+U, on the crystal as relaxed in PBEsol+U, with a U of 3.32 eV on Co, so the longitudinal modes and the highest frequency are less sure than the rest.", "The optical frequencies at Γ are without the shift of the longitudinal modes.", "The sums over the modes are given whether or not the crystal survives to each temperature, and leave out anharmonicity, thermal expansion and the spins' part.", "An instability between the calculated wavevectors could be missed, as could a weak one to a uniform strain.", "The Debye temperature is that of a Debye spectrum with the same mean frequency, and can lie far from the usual one, which rests on the sound waves.", "The dispersion's lines are in the reciprocal axes of the conventional cell, and run from Γ up to the wave that doubles the primitive cell. A point with * is interpolated, which is least sure for the lowest branches, and can make a real mode imaginary. At ζ = 0 the longitudinal modes have their shift for that direction.", "Wavevectors q are in the reciprocal axes of the conventional cell.", "The remaining notes are on the crystal's structure and ground state.", "In our tests on oxides, the gap in r²SCAN with a U missed measured ones by 0.5 eV on average, and was about as often too wide as too narrow.", "r²SCAN+U can choose the wrong magnetic order, or give one to a crystal that really has none."], "caution": "The crystal's structure or ground state is in some doubt; see the notes after the results.", "structure": {"cell": {"a": 6.563, "b": 6.543, "c": 6.462, "alpha": 96.83, "beta": 87.56, "gamma": 114.02}, "sites": [["Ca", "2i", 0.1918, 0.2366, 0.3696], ["Co", "2i", 0.2249, 0.6, 0.8506], ["P", "2i", 0.2544, 0.7333, 0.3585], ["P", "2i", 0.3251, 0.1382, 0.8729], ["O", "2i", 0.1325, 0.5525, 0.1779], ["O", "2i", 0.1382, 0.882, 0.4385], ["O", "2i", 0.1509, 0.8992, 0.8788], ["O", "2i", 0.2565, 0.2929, 0.7642], ["O", "2i", 0.3028, 0.6132, 0.5267], ["O", "2i", 0.4329, 0.2487, 0.0856], ["O", "2i", 0.482, 0.8992, 0.2699]], "relaxed_in": "r²SCAN+U (U = 2.3 eV on Co)", "starting_structure": "a calculated one from the Materials Project"}, "values": {"has_imaginary_modes": false, "highest_frequency_cm-1": 1233, "optical_frequencies_at_gamma_cm-1": [76, 107, 111, 121, 124, 135, 146, 167, 168, 175, 178, 184, 193, 204, 206, 209, 211, 236, 240, 247, 249, 259, 265, 268, 280, 309, 316, 353, 358, 368, 377, 402, 414, 425, 438, 483, 488, 516, 534, 538, 541, 541, 556, 561, 582, 609, 614, 736, 754, 931, 933, 998, 1025, 1035, 1035, 1052, 1054, 1082, 1106, 1131, 1133, 1169, 1184], "highest_longitudinal_frequency_at_gamma_cm-1": 1233, "frequencies_at_zone_boundary_cm-1": {"q = (1/2, 1/2, 0)": [51, 79, 104, 109, 117, 135, 139, 151, 165, 166, 168, 169, 180, 190, 197, 197, 201, 207, 214, 219, 221, 228, 236, 249, 255, 274, 275, 278, 292, 307, 336, 349, 358, 379, 412, 414, 439, 440, 492, 495, 517, 522, 529, 541, 560, 572, 574, 584, 608, 612, 746, 752, 930, 942, 1002, 1023, 1039, 1042, 1052, 1059, 1082, 1086, 1144, 1154, 1190, 1229], "q = (1/2, 0, 0)": [70, 78, 84, 92, 115, 122, 131, 132, 142, 151, 160, 166, 176, 181, 187, 194, 197, 197, 213, 227, 232, 232, 236, 250, 250, 255, 266, 274, 312, 316, 345, 348, 378, 387, 407, 420, 441, 442, 485, 490, 511, 526, 539, 541, 548, 558, 584, 588, 616, 616, 744, 750, 939, 967, 1003, 1013, 1036, 1051, 1055, 1056, 1087, 1128, 1130, 1145, 1179, 1191], "q = (0, 0, 1/2)": [75, 76, 85, 97, 102, 116, 120, 140, 146, 153, 160, 168, 170, 180, 181, 187, 188, 194, 210, 219, 224, 234, 242, 257, 270, 273, 276, 281, 314, 318, 347, 369, 371, 378, 412, 415, 426, 430, 481, 491, 521, 525, 530, 547, 550, 559, 587, 588, 612, 614, 738, 753, 933, 941, 1010, 1019, 1032, 1038, 1046, 1081, 1116, 1118, 1131, 1157, 1173, 1187], "q = (0, 1/2, 0)": [76, 79, 82, 92, 101, 122, 137, 149, 155, 158, 164, 166, 178, 190, 195, 202, 203, 212, 227, 227, 230, 234, 247, 251, 264, 267, 274, 275, 294, 295, 348, 361, 370, 388, 406, 414, 425, 427, 490, 496, 522, 532, 532, 538, 552, 556, 567, 577, 610, 619, 748, 748, 942, 942, 1004, 1012, 1034, 1039, 1055, 1065, 1079, 1081, 1151, 1154, 1202, 1224], "q = (1/2, 1/2, 1/2)": [82, 84, 103, 108, 109, 128, 139, 142, 143, 154, 160, 162, 173, 179, 192, 192, 207, 212, 215, 229, 233, 236, 247, 257, 261, 265, 278, 288, 289, 296, 346, 356, 361, 382, 408, 416, 442, 446, 487, 494, 516, 521, 531, 538, 547, 565, 575, 577, 615, 616, 736, 759, 937, 939, 1009, 1024, 1035, 1044, 1045, 1052, 1084, 1084, 1147, 1163, 1180, 1226], "q = (1/2, 0, 1/2)": [84, 84, 87, 88, 103, 116, 124, 126, 144, 149, 149, 167, 173, 188, 192, 197, 200, 210, 212, 215, 230, 233, 240, 245, 248, 261, 274, 279, 308, 320, 341, 358, 379, 387, 402, 426, 436, 441, 480, 494, 517, 517, 533, 535, 557, 561, 571, 580, 618, 623, 739, 754, 952, 952, 993, 1021, 1035, 1041, 1049, 1068, 1092, 1123, 1132, 1157, 1174, 1190], "q = (0, 1/2, 1/2)": [85, 86, 98, 116, 131, 136, 140, 141, 144, 156, 158, 164, 178, 182, 189, 200, 202, 209, 221, 222, 224, 226, 243, 250, 254, 259, 277, 285, 299, 310, 357, 359, 383, 385, 409, 411, 427, 427, 483, 487, 517, 526, 537, 539, 546, 567, 569, 582, 613, 617, 743, 750, 943, 951, 993, 1020, 1032, 1038, 1050, 1051, 1085, 1086, 1157, 1179, 1191, 1204]}, "dispersion_cm-1": {"(ζ, 0, 0)": {"ζ = 0": [0, 0, 0, 76, 107, 114, 121, 135, 140, 146, 167, 173, 177, 178, 184, 193, 206, 209, 209, 217, 236, 240, 249, 258, 259, 268, 280, 281, 310, 316, 353, 358, 371, 377, 402, 414, 425, 440, 483, 490, 516, 537, 541, 541, 556, 561, 582, 592, 612, 614, 736, 754, 933, 961, 998, 1025, 1035, 1051, 1054, 1062, 1082, 1128, 1133, 1144, 1178, 1184], "ζ = 1/4*": [37, 55, 65, 93, 103, 119, 129, 134, 143, 146, 160, 165, 171, 181, 192, 195, 201, 206, 217, 220, 226, 235, 242, 248, 259, 264, 271, 283, 311, 316, 350, 353, 366, 388, 404, 420, 434, 439, 486, 488, 513, 533, 537, 542, 554, 558, 582, 591, 613, 616, 740, 752, 936, 964, 999, 1020, 1035, 1050, 1055, 1059, 1085, 1128, 1131, 1145, 1178, 1188], "ζ = 1/2": [70, 78, 84, 92, 115, 122, 131, 132, 142, 151, 160, 166, 176, 181, 187, 194, 197, 197, 213, 227, 232, 232, 236, 250, 250, 255, 266, 274, 312, 316, 345, 348, 378, 387, 407, 420, 441, 442, 485, 490, 511, 526, 539, 541, 548, 558, 584, 588, 616, 616, 744, 750, 939, 967, 1003, 1013, 1036, 1051, 1055, 1056, 1087, 1128, 1130, 1145, 1179, 1191]}, "(0, ζ, 0)": {"ζ = 0": [0, 0, 0, 76, 107, 113, 121, 124, 135, 146, 167, 168, 178, 178, 184, 201, 206, 209, 209, 226, 237, 240, 248, 249, 259, 265, 271, 280, 316, 340, 353, 362, 369, 377, 402, 420, 425, 438, 483, 498, 516, 536, 540, 541, 547, 556, 561, 582, 612, 614, 742, 754, 933, 938, 1003, 1025, 1035, 1037, 1052, 1054, 1082, 1113, 1133, 1162, 1184, 1220], "ζ = 1/4*": [42, 55, 81, 93, 104, 108, 122, 140, 145, 154, 164, 170, 177, 179, 184, 204, 206, 215, 215, 231, 233, 238, 244, 249, 251, 264, 274, 277, 306, 329, 350, 362, 370, 382, 404, 417, 424, 434, 486, 497, 518, 533, 537, 539, 549, 560, 562, 580, 611, 617, 744, 752, 937, 940, 1002, 1021, 1035, 1037, 1052, 1062, 1079, 1096, 1145, 1155, 1195, 1222], "ζ = 1/2": [76, 79, 82, 92, 101, 122, 137, 149, 155, 158, 164, 166, 178, 190, 195, 202, 203, 212, 227, 227, 230, 234, 247, 251, 264, 267, 274, 275, 294, 295, 348, 361, 370, 388, 406, 414, 425, 427, 490, 496, 522, 532, 532, 538, 552, 556, 567, 577, 610, 619, 748, 748, 942, 942, 1004, 1012, 1034, 1039, 1055, 1065, 1079, 1081, 1151, 1154, 1202, 1224]}, "(0, 0, ζ)": {"ζ = 0": [0, 0, 0, 76, 107, 113, 121, 131, 135, 146, 167, 169, 178, 181, 184, 194, 204, 206, 209, 211, 240, 245, 249, 259, 262, 266, 280, 287, 316, 325, 353, 358, 368, 377, 402, 416, 425, 439, 483, 488, 516, 536, 539, 541, 547, 561, 582, 584, 609, 614, 737, 754, 933, 934, 1011, 1025, 1035, 1038, 1054, 1082, 1100, 1122, 1133, 1142, 1183, 1184], "ζ = 1/4*": [43, 53, 75, 88, 99, 113, 125, 134, 140, 144, 160, 169, 173, 181, 183, 193, 195, 204, 210, 221, 226, 240, 245, 256, 265, 272, 278, 286, 316, 319, 351, 365, 370, 377, 406, 415, 426, 435, 482, 490, 517, 533, 534, 541, 551, 560, 584, 586, 611, 614, 737, 753, 933, 938, 1010, 1024, 1034, 1038, 1048, 1082, 1108, 1121, 1131, 1150, 1178, 1186], "ζ = 1/2": [75, 76, 85, 97, 102, 116, 120, 140, 146, 153, 160, 168, 170, 180, 181, 187, 188, 194, 210, 219, 224, 234, 242, 257, 270, 273, 276, 281, 314, 318, 347, 369, 371, 378, 412, 415, 426, 430, 481, 491, 521, 525, 530, 547, 550, 559, 587, 588, 612, 614, 738, 753, 933, 941, 1010, 1019, 1032, 1038, 1046, 1081, 1116, 1118, 1131, 1157, 1173, 1187]}}, "density_of_states": {"bin_width_cm-1": 100, "percent_of_modes": [5, 20, 18, 8, 9, 12, 3, 3, 0, 4, 11, 6, 1]}, "mean_frequency_cm-1": 484, "mean_frequency_by_element_cm-1": {"Ca": 198, "Co": 186, "P": 646, "O": 521}, "debye_temperature_of_the_mean_frequency_K": 928, "widest_gap_cm-1": 170, "branch_groups": [{"branches": 34, "range_cm-1": [0, 391], "kinetic_energy_percent": {"O": 54, "Co": 17, "Ca": 17, "P": 11}}, {"branches": 4, "range_cm-1": [401, 446], "kinetic_energy_percent": {"O": 90}}, {"branches": 2, "range_cm-1": [479, 499], "kinetic_energy_percent": {"O": 88, "P": 11}}, {"branches": 10, "range_cm-1": [511, 623], "kinetic_energy_percent": {"O": 75, "P": 23}}, {"branches": 2, "range_cm-1": [734, 759], "kinetic_energy_percent": {"O": 53, "P": 46}}, {"branches": 2, "range_cm-1": [929, 971], "kinetic_energy_percent": {"O": 83, "P": 17}}, {"branches": 2, "range_cm-1": [993, 1025], "kinetic_energy_percent": {"O": 80, "P": 20}}, {"branches": 10, "range_cm-1": [1032, 1233], "kinetic_energy_percent": {"O": 64, "P": 36}}], "zero_point_energy_meV_per_atom": 89.9, "vibrational_free_energy_meV_per_atom": {"50 K": 90, "100 K": 89, "200 K": 81, "298 K": 67, "600 K": -8, "1000 K": -159}, "vibrational_entropy_J_per_K_mol_atoms": {"50 K": 1.0, "100 K": 4.0, "200 K": 10.8, "298 K": 16.7, "600 K": 30.1, "1000 K": 41.7}, "isochoric_heat_capacity_J_per_K_mol_atoms": {"50 K": 2.3, "100 K": 6.9, "200 K": 12.9, "298 K": 16.5, "600 K": 21.6, "1000 K": 23.6}, "isochoric_specific_heat_at_298_K_J_per_g_K": 0.664, "mean_on_site_force_constant_N_per_m": {"Ca": 118, "Co": 142, "P": 1027, "O": 360}, "rms_displacement_along_one_axis_at_298_K_Å": {"Ca": 0.105, "Co": 0.081, "P": 0.071, "O": 0.094}, "rms_displacement_along_one_axis_at_0_K_Å": {"Ca": 0.053, "Co": 0.043, "P": 0.04, "O": 0.058}, "rms_displacement_by_axis_at_298_K_Å": {"Ca": {"a": 0.121, "b": 0.085, "c": 0.107}, "Co": {"a": 0.079, "b": 0.086, "c": 0.077}, "P": {"a": 0.075, "b": 0.068, "c": 0.07}, "O": {"a": 0.1, "b": 0.089, "c": 0.092}}}, "ground_state": {"method": "r²SCAN+U", "program": "dft", "energy_above_hull_meV_per_atom": 5, "magnetic_order": "antiferromagnetic"}, "notes_on_the_results": {"notes": ["The zone's boundary is listed only where a wave doubles the cell. The softest mode there has 41% of its kinetic energy on O, 28% on Ca, 17% on Co and 15% on P. O moves furthest.", "The forces are those of its calculated antiferromagnetic order at 0 K.", "The remaining notes are on the crystal's structure and ground state.", "The crystal's relaxation moved far from the starting structure.", "The crystal lies 5 meV per atom above another structure of this formula, one built by analogy with a form of CaCuP₂O₇, in space group P2_1/c."]}, "run_times": {"this_property": ["r²SCAN+U single point, 298 runs (spin-polarised): from 30 s (44 atoms, 32 k-points) to 5.3 min (88 atoms, 16 k-points) on 16 vCPUs, summing to 6.2 h.", "PBEsol+U single point, 3 runs (44 atoms, spin-polarised): from 13 s (24 k-points) to 49 s (96 k-points) on 16 vCPUs (AMD EPYC), summing to 83 s.", "PBEsol+U search for the lowest filling of the orbitals (44 atoms, 8 k-points, spin-polarised, light settings): 7.0 min on 4 vCPUs (AMD EPYC).", "PBEsol+U relaxation (44 atoms, 24 k-points, spin-polarised, 8 steps): 43 s on 16 vCPUs (AMD EPYC).", "PBEsol+U single point with band energies, 2 runs (44 atoms, 96 k-points, spin-polarised): 69 s (bands at 46 k-points) and 85 s (bands at 91 k-points) on 16 vCPUs (AMD EPYC).", "PBEsol+U DFPT permittivity and Born charges with their ground state (44 atoms, 18 k-points, spin-polarised): 12 min on 16 vCPUs (AMD EPYC).", "phonopy, phonon spectrum and thermal properties from given force constants (22 atoms): 14 s on 4 vCPUs (AMD EPYC).", "phonopy, phonon density of states from given force constants (22 atoms): 8 s on 4 vCPUs (AMD EPYC).", "phonopy, phonon dispersion from given force constants (22 atoms): 2 s on 4 vCPUs (AMD EPYC).", "Together these used 104 vCPU-hours."]}}